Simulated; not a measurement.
{"material": "amorphous Ga₀.₆Y₀.₄O₁.₅ on GaN", "family": "amorphous insulators on GaN and silicon carbide", "design": {"channel": "GaN", "host": "Ga", "guest": "Y", "share": 0.4, "nitrogen": 0}, "what": "band alignment of amorphous Ga₀.₆Y₀.₄O₁.₅ on GaN(0001)", "method": "The line-up is the mean of 10 stacks in r²SCAN, and the insulator's edges are the median of 6 vibrating cells in dielectric-dependent PBE0. All were quenched with the learned potential PET-MAD. The channel's edges are HSE06's, with spin–orbit coupling. The code is our DFT code, but for the channel's lattice and spin–orbit shift and the permittivity, which are VASP's. The interfaces are abrupt, with no interlayer. A stack has a gap if r²SCAN gives it over 0.3 eV at its one k-point. The others are averaged in, and the barriers are unsound if they are the majority. The optical permittivity is from r²SCAN in VASP.", "check_against_measurements": {"summary": "Barriers for holes were compared with 18 photoemission values from three groups, mostly of simple oxides on GaN. A change of insulator within one group's values was 0.63 eV off, against 1.03 eV for predicting no change, but among the metal oxides alone it was hardly better than predicting no change. Barriers for electrons failed the same check (1.6 eV off, no better than no change), and oxynitrides, the interface's own dipole and the other properties are unchecked.", "properties": {"barrier for holes": {"bar": "missed, with an error in a change of 0.63 eV, where 0.5 was allowed and predicting no change gives 1.03", "least_change_taken_as_resolved": "0.65 eV"}}, "failed": {"barrier for electrons": "an error in a change of 1.63 eV, against a bar of 0.50 and 1.60 for predicting no change"}}, "known_limit": "Against 12 measured cases on GaN and SiC, ten of this method's conduction edges were within about 0.8 eV, as often high as low. MgO's was about 3 eV too low, and that of an oxide of Al and Ti 1.5 eV too high. So a change in the barrier for electrons between insulators was no better than predicting none.", "caveats": ["By our own rule, a cell is partly crystallised if its cations' strongest Bragg peak is over half a perfect crystal's. Glassy ones have 0.15 to 0.4 of it, and some lie between.", "The hybrid's gaps of these glasses can miss those of real films by about 2 eV either way. Silica's is 9.9 eV against a measured 8.9 (Afanas'ev and Stesmans, 2000), and MgO's barriers on GaN are 2.3 eV for holes and 0.1 for electrons, against a measured 1.2 and 2.8 (Supardan and colleagues, 2019)."], "against_photoemission": "This very pair wasn't compared. In the check's Ga₂O₃ on GaN, the insulator's conduction edge over the channel's valence edge is 0.38 eV below one group's measured value, and the barrier for holes is within 0.1 eV of one group's measured value. This design may miss by another amount.", "percent_of_stacks_with_a_gap": 100.0, "channel_gap_ev": 3.154, "values": {"electron_barrier_ev": 0.885, "hole_barrier_ev": 1.271, "insulator_gap_ev": 5.31, "density_g_cm3": 4.951, "optical_permittivity": 3.507}, "standard_errors_of_sampling": {"electron_barrier_ev": 0.123, "hole_barrier_ev": 0.117, "insulator_gap_ev": 0.077, "density_g_cm3": 0.038, "optical_permittivity": 0.027}, "partly_crystallised_but_counted_with_the_rest": {"stacks": "0 of 10", "cells_of_the_glass": "0 of 6"}, "definitions": "The barrier for holes is the channel's valence edge less the insulator's, and that for electrons is the insulator's conduction edge less the channel's. By our own rule, the glass's valence edge passes over one filled level for every 20 anions, which in oxides usually puts it 0.2 to 0.7 eV under the highest, and with nitrogen can put it further. Its conduction edge passes over up to as many empty levels that are spread over fewer than ten atoms.", "run_times": ["r²SCAN and HSE06 on the channel's crystal in our DFT code (4 atoms): 11 s on 16 vCPUs (Intel Xeon).", "melt, quench and vibrations of the glass with PET-MAD, 6 runs (110 atoms): 1,584 to 2,793 s each on 4 vCPUs (AMD EPYC).", "r²SCAN relaxation of the glass in our DFT code, 6 runs (110 atoms): 148 to 642 s each on 16 vCPUs (AMD EPYC).", "levels of the glass in our DFT code, once with HSE06 and twice with dielectric-dependent PBE0, 6 runs (110 atoms): 291 to 576 s each on 16 vCPUs (AMD EPYC).", "melt and quench of the insulator on the channel with PET-MAD, 10 runs (297 atoms): 1,192 to 2,265 s each on 16 vCPUs (AMD EPYC, Intel Xeon).", "r²SCAN relaxation of the stack in our DFT code, 10 runs (387 atoms): 355 to 868 s each on 16 vCPUs (AMD EPYC)."]}